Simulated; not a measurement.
{"formula": "InSe", "space_group": "R3m", "property": "point defect", "of": {"defect": "interstitial H"}, "method": {"name": "HSE06 supercell at one k-point, with the atoms relaxed from where r²SCAN+rVV10 left them after a search in PBEsol, and corrected for its size, with r²SCAN+rVV10's changes of energy in a larger supercell of 128 atoms", "program": "VASP 6.6.1, with our DFT code for the band gap and the permittivities, and pydefect 0.10.1 for the correction", "known_error": "Hydrogen's levels were 0.09 eV from measured ones on average in eight semiconductors; those tests had no larger supercell and no relaxation in the hybrid."}, "notes": ["Charges from +1 to −1 were calculated, in a supercell of 48 atoms whose images lie 11.9 Å apart. There, at one mean-value k-point, away from Γ, VASP relaxed 22 defect structures with PBEsol, and then, with r²SCAN+rVV10, the best at each charge that the defect held. A relaxation stops, often at its first step in the second functional, once it is predicted to gain under 4 meV more in the first or 8 meV in the second, and that gain is counted. One that runs out of steps may have up to 50 meV left. The size correction (after Kumagai and Oba) uses a static permittivity of 7.6 to 10.7 by axis.", "Only its likeliest places were calculated, so a lower one may have been missed. Only the nearest neighbours are listed, so longer bonds may be left out."], "caution": "The crystal's structure or ground state is in some doubt; see the notes after the results.", "values": {"host_band_gap_eV": 1.15, "stable_charges": [1, -1], "transition_levels": [{"charges": "+1/-1", "above_valence_band_eV": 0.8, "below_conduction_band_eV": 0.35}]}, "structure": {"cell": {"a": 4.019, "c": 25.252}, "sites": [["In", "3a", 0, 0, 0], ["In", "3a", 0, 0, 0.1103], ["Se", "3a", 0, 0, 0.2832], ["Se", "3a", 0, 0, 0.4938]], "relaxed_in": "r²SCAN+rVV10", "starting_structure": "a calculated one from the Materials Project"}, "ground_state": {"method": "r²SCAN+rVV10", "program": "our DFT code", "energy_above_hull_meV_per_atom": 0, "magnetic_order": "none"}, "notes_on_the_results": {"notes": ["VASP then relaxed the perfect cell and three of the defect's structures in HSE06, on the same lattice but without dispersion forces. The perfect cell's atoms moved by up to 0.03 Å, which gained 0.04 eV, and the defect's structures were given the same moves beforehand. The valence-band top is the perfect cell's highest level, moved by r²SCAN's step from its k-point to the true top, and the gap of 1.1 eV is HSE06's by our DFT code.", "With r²SCAN+rVV10, VASP also relaxed the states that are stable or nearly so in a larger supercell, of 128 atoms whose images lie 16.1 Å apart, and corrected them likewise. That changed their energies by +0.02 eV at +1, +0.09 eV at 0 and +0.05 eV at −1. HSE06 wasn't run in that cell, and its energies at those charges are given the same changes.", "As the Fermi level rises through the gap, the defect's charge goes from +1 to −1. (+1/−1) lies 0.80 eV above the valence-band top and 0.35 eV below the conduction-band bottom. It takes more than one electron at once (negative U), and there the charge 0 lies 0.33 eV higher by a hydrogen-like estimate.", "Counting from the valence-band top, the study from r²SCAN+rVV10's energies, in the same gap, has (+1/−1) at 0.67 eV.", "At a charge of +1, it has 1 Se at 1.48 Å. At a charge of −1, it has 3 In at 2.20 to 2.24 Å.", "The defect's own relaxation in HSE06 gained 0.02 eV at +1, 0.01 eV at 0 and 0.00 eV at −1.", "From H₂ gas at 1000 K and 1 bar, whatever else that would form, H⁺ costs 1.16 eV with the Fermi level at the valence-band top.", "The remaining notes are on the crystal's structure and ground state.", "At its size, the gap in r²SCAN+rVV10 is typically 20 to 40% too narrow, by our tests, and can be under half the real one."]}, "run_times": {"this_property": ["Our DFT code, r²SCAN single point, 2 runs (4 atoms): 4 s (100 k-points) and 9 s (392 k-points) on 4 vCPUs (AMD EPYC).", "Our DFT code, r²SCAN single point with band energies, 3 runs (4 atoms): from 7 s (196 k-points, bands at 4 k-points) to 11 s (242 k-points, bands at 150 k-points) on 4 vCPUs (AMD EPYC), summing to 26 s.", "Our DFT code, HSE06 single point (4 atoms, 196 k-points): 27 s on 16 vCPUs (AMD EPYC).", "Our DFT code, r²SCAN DFPT Γ-point phonons, permittivity and Born charges with their ground state (4 atoms, 242 k-points, further k-points of its own for the field's response): 24 s on 16 vCPUs (AMD EPYC).", "pydefect, finite-size charge corrections, 26 runs: 2 to 3 s each on 4 vCPUs, summing to 56 s.", "Its runs, timed or not, include those on the perfect crystal, and the semilocal search for the defect's structures."]}}